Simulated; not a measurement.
{"title": "Diffusion of Sn through IrSi, by Si vacancies", "series": ["Guests in IrSi, on the Si site", "Sn in silicides, on a non-metal's site"], "method": "Plane-wave PAW DFT in our DFT code, in a neutral periodic cell of the ideal crystal, of fixed size, at 0 K, with no zero-point energy or spin–orbit coupling. The learned potential PET-OMat-S 1.0 proposed starting structures, and gives none of the values. r²SCAN relaxed them with quicker settings: a 2×2×2 k-mesh, a smearing of 0.2 eV, coarser grids, larger cores for a host's late metals, and plane waves that fade out around 390 eV. r²SCAN's energies are single points at those structures, on a 6×6×5 mesh (interpolated from a coarser one) with that cutoff at 570 eV and a search for lower electronic and magnetic states, and are extrapolated from a smearing of 0.1 eV to none. PBEsol, RPBE and optB86b-vdW gave single points on the coarse mesh, with spin only where r²SCAN has moments and with those structures stretched to each one's own lattice, and take r²SCAN's correction for the mesh.", "search": "The potential found 23 forms and tried 81 paths between them. r²SCAN then made 16 relaxations, screened the saddles that could matter by single points, and made 9 climbing-image elastic bands, from bent starts. No saddle's vibrations were calculated. The search allows one vacancy, within 4.9 Å of the guest, and at most one host atom on a wrong site, so it leaves out clusters of vacancies. This is diffusion through the perfect lattice, while in a real film grain boundaries are often much faster.", "definitions": "The migration barrier is the highest saddle of the lowest path found on which the guest can travel without end, over the defect's lowest form. The pair has to travel as a whole, so the vacancy must also get round the guest, or leave it and come back. A binding energy is positive where the two attract. The activation energies are the highest saddle over the lone guest on its site, with and without the cost of making the vacancy, and hold at low temperature while few guests are paired. But where a vacancy costs less than the binding energy, most guests on these sites are paired in equilibrium, so the one with equilibrium vacancies counts from the pair, and equals the migration barrier. Clusters aren't allowed for. A guest that prefers another sort of site has to pay that difference too. A removed host atom goes to a reservoir at either of two limits. Each is where the host meets that pure element (face-centred cubic Ir; diamond-cubic Si) or, if that comes first, where the other element's vacancies cost nothing. Each method has its own limits, which are named as in r²SCAN. These are outer bounds, which ignore antisites, the host's other compounds and any that the guest would form. A relaxation volume is by how much the defect would swell the crystal at a fixed shape (which the bulk modulus also assumes), and directions are on the conventional cell's three axes.", "known_errors": "Against measurements, the main method's activation energies with equilibrium vacancies, taken at a pure element's chemical potential or midway between the two and not at these records' narrower limits, were 51% off on average (2.25 eV, and at worst 101% too high, for Mo in MoSi₂) for 10 cases in TiC, ZrC, NbC, NiAl, MoSi₂, TiSi₂, CoSi₂ and TiN, and 9 were too high. That misses our mark for the values. The other functionals erred alike. The cell's size and the search's limits explain a part. The rest, which wasn't tested, is probably that real samples are off stoichiometry, and diffuse by clusters of defects or along boundaries. So diffusion in a real film may be many decades faster. The barrier wasn't checked apart from the other terms. In tests, a final mesh 1.6 times as dense moved 9 barriers by 0.01 eV on average (0.4% of their size, and 0.03 eV at most), and 21 vacancies' formation energies by 0.03 eV on average (1.4% of their size, and 0.13 eV at most). Cells of twice the size moved 14 barriers by 0.09 eV on average (3.0% of their size, and 0.39 eV at most), and 12 vacancies' formation energies by 0.07 eV on average (2.3% of their size, and 0.29 eV at most). VASP in our DFT code's place moved 7 barriers by 0.01 eV on average (0.3% of their size, and 0.02 eV at most), and 4 vacancies' formation energies by 0.01 eV on average (0.3% of their size, and 0.02 eV at most). The search can miss a lower path or form. Of 53 routes that a test searched again, twice as hard and with other potentials, 4 ended with a saddle or a resting form over 0.1 eV lower, and 2 with one that much higher, by up to 23% of the barrier. Binding energies are less sure in proportion. The denser mesh moved 7 of them by 0.03 eV on average (9% of their size, and 0.06 eV at most), and the larger cells moved 10 by 0.04 eV (10%, and 0.14 eV at most).", "doubts": ["Some of these results are doubtful; see the notes after them."], "host": {"name": "IrSi", "structure": "MnP type", "space_group": "Pnma (62)", "r²SCAN lattice constants, Å": [5.54, 3.259, 6.265], "r²SCAN bulk modulus, GPa": 242, "supercell": "96 sites, at least 11.61 Å from their images", "formation energy, eV per atom": {"r²SCAN": -0.73, "PBEsol": -0.73, "RPBE": -0.66, "optB86b-vdW": -0.65}, "r²SCAN mean Bader charges, e": {"Ir": -1.32, "Si": 1.32}, "r²SCAN chemical potentials, in eV from the pure elements'": {"Ir-rich": {"Ir": 0.0, "Si": -1.46}, "Si-rich": {"Ir": -1.46, "Si": 0.0}}}, "values": {"migration barrier, eV": {"r²SCAN": 1.49, "PBEsol": 1.57, "RPBE": 1.38, "optB86b-vdW": 1.43}, "vacancy's formation energy, eV": {"against pure Si": {"PBEsol": 3.62, "RPBE": 3.24, "optB86b-vdW": 3.47}, "Ir-rich": {"PBEsol": 2.17, "RPBE": 1.91, "optB86b-vdW": 2.17}, "Si-rich": {"PBEsol": 3.62, "RPBE": 3.24, "optB86b-vdW": 3.47}}, "activation energy with equilibrium vacancies, eV": {"Ir-rich": {"PBEsol": 3.38, "RPBE": 2.89, "optB86b-vdW": 3.22}, "Si-rich": {"r²SCAN": 4.61, "PBEsol": 4.83, "RPBE": 4.21, "optB86b-vdW": 4.52}}, "binding energy of the lowest pair, eV": {"r²SCAN": 0.4, "PBEsol": 0.36, "RPBE": 0.4, "optB86b-vdW": 0.38}, "activation energy at a fixed concentration of vacancies, eV": {"r²SCAN": 1.09, "PBEsol": 1.21, "RPBE": 0.98, "optB86b-vdW": 1.05}, "r²SCAN binding energy of a pair 4.81 Å apart, partly with the quicker settings, eV": 0.05, "the path's highest hop that moves the guest": {"in which": "the guest moves 2.36 Å", "its top over the lowest pair, eV": {"r²SCAN": 1.02, "PBEsol": 0.92, "RPBE": 0.89, "optB86b-vdW": 0.92}}, "directions": "That barrier is for travel along [0 1 0] or any equivalent. A vacancy that goes further than 4.9 Å from the guest wasn't tried, and might open more directions at that barrier.", "migration barrier in all three dimensions (an upper bound), eV": {"r²SCAN": 2.85, "PBEsol": 2.88, "RPBE": 2.64, "optB86b-vdW": 2.71}}, "rates": {"about": "Each is log₁₀ of a rate in s⁻¹, as ν exp(−E/kT) with that functional's energy. ν is 4.3 THz, the frequency in a sine-shaped well of the limiting hop's r²SCAN height, length and mass. That leaves out the entropy and the number of equivalent hops, which can add two or more decades, and an error of 0.1 eV is 0.75 decades at 400 °C.", "one pair's passages over the highest saddle": {"100 °C": {"r²SCAN": -7.5, "PBEsol": -8.6, "RPBE": -5.9, "optB86b-vdW": -6.6}, "400 °C": {"r²SCAN": 1.5, "PBEsol": 0.9, "RPBE": 2.3, "optB86b-vdW": 1.9}, "800 °C": {"r²SCAN": 5.6, "PBEsol": 5.3, "RPBE": 6.2, "optB86b-vdW": 5.9}}}, "the lowest form, in r²SCAN": {"form": "The guest is on a site of Si, 0.23 Å from its centre. Empty site: Si (2.5 Å from the guest).", "guest's nearest atoms' distances, Å": {"Ir": [2.58, 2.65, 2.65, 2.68, 2.71, 2.83], "Si": [2.73, 3.07, 3.32]}, "guest's Bader charge, e": 0.91, "guest's Bader volume, Å³": 15.8, "guest's moment, μB": 0.0, "relaxation volume, Å³": 3.9, "atoms around the guest (x y z from it, Å)": "Ir -0.86 -1.81 1.63; Ir -0.93 2.01 1.44; Ir -0.84 0.21 -2.51; Ir 1.97 0.17 -1.81; Ir 1.94 -1.66 0.90; Si -1.90 1.76 -0.87; Ir 1.90 1.92 0.84; Si 0.12 -3.06 -0.12; Si -2.48 0.10 2.20; Si 0.17 3.43 -0.11"}, "the highest saddle, in r²SCAN": {"on a hop in which": "an atom of Si moves 3.72 Å", "that atom's nearest atoms' distances, Å": {"Ir": [2.3, 2.35, 2.47, 2.49, 2.53, 2.72], "Si": [2.42, 2.42]}, "guest's nearest atoms' distances, Å": {"Ir": [2.58, 2.61, 2.63, 2.7, 2.7, 2.8], "Si": [2.8, 3.09, 3.34]}, "guest's Bader charge, e": 0.96, "guest's Bader volume, Å³": 15.6, "guest's moment, μB": 0.0, "relaxation volume, Å³": 6.7, "atoms around the guest (x y z from it, Å)": "Ir -0.90 -1.82 1.60; Ir -0.85 0.42 -2.43; Ir -0.96 2.00 1.42; Ir 1.90 -1.71 0.87; Ir 1.93 0.30 -1.86; Si -1.95 1.82 -0.84; Ir 1.86 1.92 0.81; Si 0.05 -3.08 -0.16; Si -2.53 0.09 2.17; Si 0.14 3.42 -0.16"}, "path": {"about": "Energies here are r²SCAN's with the quicker settings, over form A, which is the lowest with the final ones. These hops can be repeated without end, and each round advances the guest by 1.63 Å along [0 1 0] on average.", "forms": {"A": {"energy, eV": 0.0, "form": "The guest is on a site of Si, 0.23 Å from its centre. Empty site: Si (2.5 Å from the guest)."}, "B": {"energy, eV": 0.4, "form": "The guest is on a site of Si, 0.18 Å from its centre. Empty site: Si (5.0 Å from the guest)."}}, "hops": [{"from": "A", "to": "B", "in which": "an atom of Si moves 3.72 Å", "top, eV": 1.5}, {"from": "B", "to": "A", "in which": "an atom of Si moves 3.72 Å", "top, eV": 1.5}, {"from": "A", "to": "A", "in which": "the guest moves 2.36 Å", "top, eV": 1.04}]}, "notes_on_the_results": {"doubts": ["A host atom's hop limits the path, and atoms can take wrong sites well under its top. Cycles with two host atoms on wrong sites weren't tried, so the barrier is an upper bound."]}, "run_times": ["r²SCAN relaxation of the perfect supercell, in our DFT code (96 atoms): 40 s on 16 vCPUs (AMD EPYC).", "r²SCAN single points at the full cutoff, on the fine mesh with a search for lower electronic states, and on the coarse mesh, in our DFT code, 7 runs (95 to 96 atoms): 30 to 50 s each on one H100.", "single points in PBEsol, RPBE, optB86b-vdW, in our DFT code, 4 runs (95 to 96 atoms): 10 to 21 s each on one H100.", "relaxations of a reference crystal or molecule in each functional, in our DFT code, 8 runs (1 to 8 atoms): 8 to 105 s each on 8 vCPUs (AMD EPYC).", "a search for forms and paths with the learned potential PET-OMat-S 1.0, which only proposes structures (95 atoms): 889 s on 8 vCPUs (AMD EPYC).", "a stretch of the search for the lowest path, which is many r²SCAN relaxations and elastic bands, in our DFT code (95 atoms): 138 s on one H100.", "a search for single sites' forms with the learned potential PET-OMat-S 1.0, which only proposes structures, 2 runs (95 to 96 atoms): 69 to 325 s each on 4 vCPUs (AMD EPYC).", "r²SCAN relaxations of one site, in our DFT code, 2 runs (95 to 96 atoms): 85 to 155 s each on 8 vCPUs (AMD EPYC, Intel Xeon 6975P-C)."]}